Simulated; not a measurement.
{"formula": "YPO4", "space_group": "I4_1/amd", "property": "point defect", "of": {"defect": "Ho on Y's site"}, "method": {"name": "r²SCAN supercell at one k-point, searched from several starting structures in PBEsol, corrected for its size, and set against HSE06's band edges, with the 4f electrons of Ho held in the core, as many as Ho³⁺ has", "program": "VASP 6.6.1, with our DFT code for the band edges and the permittivity, and pydefect 0.10.1 for the correction", "known_error": "This sort of defect wasn't checked systematically, but donors' levels deeper than 0.1 eV were 0.4 eV from measured ones on average, and anion vacancies' 0.6 eV; any level at which the 4f shell of Ho gains or loses an electron is missing, and so is any charge that needs one; formation energies were 0.5 eV off for Schottky and Frenkel pairs, nearly all in halides, and a like calculation of neutral oxygen vacancies was 0.8 eV off."}, "notes": ["Charges from +2 to −2 were calculated, in a supercell of 72 atoms whose images lie 9.8 Å apart. There, at one mean-value k-point, away from Γ, VASP relaxed 15 defect structures with PBEsol, and then, with r²SCAN, the best at each charge that the defect held. A relaxation stops, often at its first step in the second functional, once it is predicted to gain under 4 meV more in the first or 8 meV in the second, and that gain is counted. One that runs out of steps may have up to 50 meV left. The size correction (after Kumagai and Oba) uses a static permittivity of 8.2 to 9.3 by axis.", "The 4f electrons of Ho are held in the core, so any band edge, level or trapping that they would bring is left out.", "O₂ is taken as no richer than at 1000 K and 1 bar, and all else is at 0 K.", "An electron that might trap itself beside it wasn't sought. Only the nearest neighbours are listed, so longer bonds may be left out. HSE06 often makes so wide a gap too narrow, by a few tenths of an eV or, in the widest, by over 2 eV, so levels may lie further from one edge or both than is given, and one just inside the true gap may be missed. The edges' error also passes into the formation energies of charged states, and of those with a shallow or localised carrier.", "The remaining notes are on the crystal's structure and ground state.", "The gap in r²SCAN is typically 20 to 30% too narrow, by our tests."], "caution": "Some of these results are doubtful; see the notes after them.", "values": {"host_band_gap_eV": 7.82, "stable_charges": [0], "transition_levels": [], "formation_energy_with_fermi_level_at_valence_band_top_eV": {"0": 0.13}, "formation_energy_with_fermi_level_in_mid_gap_eV": 0.13, "growth_for_these_energies": {"favours_the_defect": "most", "chemical_potentials_from_elements_at_0_K_eV": {"Ho": -3.85, "Y": -3.66}, "in_equilibrium_with": ["solid HoPO₄ from the Materials Project"]}}, "structure": {"origin_choice": 2, "cell": {"a": 6.904, "c": 6.026}, "sites": [["Y", "4a", 0, 0.75, 0.125], ["P", "4b", 0, 0.25, 0.375], ["O", "16h", 0, 0.0754, 0.2157]], "relaxed_in": "r²SCAN", "starting_structure": "a measured one from the Crystallography Open Database"}, "ground_state": {"method": "r²SCAN", "program": "our DFT code", "energy_above_hull_meV_per_atom": 0, "magnetic_order": "none"}, "notes_on_the_results": {"notes": ["Aligned by the mean electrostatic potential, HSE06's valence-band top lies 0.83 eV below r²SCAN's, and its conduction-band bottom 0.38 eV above r²SCAN's, whose gap is 6.61 eV with the supercell's settings. Unless it is said below, a deep level stays put while those edges move, so its depth changes by that edge's shift.", "At a charge of 0, it has 8 O at 2.30 to 2.37 Å, where Y had 8 O at 2.31 to 2.38 Å. At a charge of +1 the defect has the localised hole. 64% of its orbital is on one O, with 23% in all on two more O nearby. The first O's bond to P, of 1.54 Å, lengthens by 0.05 Å, its bond to Y, of 2.31 Å, lengthens by 0.17 Å, and its bond to Ho, of 2.37 Å, lengthens by 0.16 Å.", "The following capture's numbers are only for information, and aren't settled, since the energy of one of its two charges isn't. At a charge of +1 the defect can capture an electron from the conduction-band bottom, which frees 7.30 eV. The atoms then move, by 2.3 amu^½ Å in mass-weighted distance, and give 1.13 eV to phonons, so the emission peaks at 6.16 eV. Of that relaxation, 0.40 eV is the correction for the cell's size, mostly for the ions' polarisation beyond it. The motion and its forces are only those within the cell. By the forces that set off that motion, the phonons' mean energy is 76 meV, and so the Huang–Rhys factor is 15. That makes the band 0.69 eV wide at half its height in the cold, and 0.73 eV at 300 K. The two states' parabolas cross 8.4 eV up, which is the classical barrier to capture without light. Any error in HSE06's gap passes into these energies.", "A hole traps itself beside it by 0.53 eV, and in the perfect crystal by 0.53 eV, so the defect hardly binds it, and the energy and levels at a charge of +1 aren't counted.", "These numbers aren't settled, and are only for information. With the Fermi level at the valence-band top, the formation energy came out at −0.40 eV at a charge of +1. A localised carrier's energy is from an orbital of the distorted cell without it, and moves with its band edge from r²SCAN to HSE06. Counted from the valence-band top, the runs put the level (+1/0) at 0.53 eV.", "The remaining notes are on the crystal's structure and ground state.", "Learned potentials relaxed some other structures of this formula and put them higher, and DFT didn't calculate them, so one may still be lower."]}, "run_times": {"this_property": ["Our DFT code, r²SCAN single point (12 atoms, 4×4×4 k-mesh): 6 s on 4 vCPUs (AMD EPYC).", "Our DFT code, HSE06 single point with band energies (12 atoms, 32 k-points, bands at 3 k-points): 19 s on 16 vCPUs (AMD EPYC).", "Our DFT code, r²SCAN single point with band energies (12 atoms, 5×5×5 k-mesh, bands at 4 k-points): 7 s on 4 vCPUs (AMD EPYC).", "Our DFT code, r²SCAN DFPT Γ-point phonons, permittivity and Born charges with their ground state (12 atoms, 4×4×4 k-mesh, further k-points of its own for the field's response): 24 s on 16 vCPUs (Intel Xeon).", "pydefect, finite-size charge corrections, 17 runs: 2 to 4 s each on 4 vCPUs (AMD EPYC), summing to 46 s.", "Its runs, timed or not, include those on the perfect crystal, and any on an element, but not those behind its hull of competing phases."]}}